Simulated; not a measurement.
{"formula": "Ca", "space_group": "Fm-3m", "property": "sound speeds, the Debye temperature, and rough estimates of the thermal conductivity", "method": {"name": "Christoffel's equation for sound, starting from the crystal as relaxed in r²SCAN+rVV10", "program": "dft", "run_in": "r²SCAN+rVV10", "by_quantity": ["Debye temperature, longitudinal speed of sound, transverse speed of sound: r²SCAN+rVV10, from the elastic constants"], "in_general": "The elastic constants, from strained cells in the ground state's own method, give the speeds and the Debye temperature. Cahill's model gives the conductivity of a glass, and Slack's formula a rough one for the crystal, with no scattering calculated and the anharmonicity guessed from Poisson's ratio. In our test on 51 measured crystals, with r²SCAN's elastic constants, Slack's was typically off by a factor of 2.6, either way. The ground state's own program gives the stresses. Our own scripts fit the elastic constants to them, and apply the published formulas."}, "values": {"longitudinal_sound_speed_of_a_polycrystal_in_km/s": 4.39, "shear_sound_speed_of_a_polycrystal_in_km/s": 2.41, "Debye_mean_of_the_sound_speeds_in_km/s": 2.58, "highest_sound_speed_in_any_direction_in_km/s": 5.06, "lowest_sound_speed_in_any_direction_in_km/s": 1.52, "acoustic_impedance_of_a_polycrystal_in_MRayl": 6.9, "Debye_temperature_from_the_elastic_constants_in_K": 219, "least_lattice_thermal_conductivity_at_300_K_by_Cahill's_model_in_W/(m_K)": 0.4, "lattice_thermal_conductivity_at_300_K_by_Slack's_formula_in_W/(m_K)": null}, "structure": {"cell": {"a": 5.547}, "sites": [["Ca", "4a", 0, 0, 0]], "relaxed_in": "r²SCAN+rVV10", "starting_structure": "a measured one from the Crystallography Open Database"}, "notes_on_the_results": {"notes": ["Sound, from the elastic constants by the DFT code's r²SCAN+rVV10: in a polycrystal 4.39 km/s lengthwise and 2.41 in shear, from a bulk modulus of 18.0 GPa, a shear modulus of 9.1 GPa and a density of 1.56 g/cm³. Its acoustic impedance is 6.9 MRayl.", "The three waves' speeds in km/s are 3.83, 3.25 and 3.25 along a. Over all directions they range from 1.52 to 5.06.", "Debye temperature: 219 K, from a mean speed of 2.58 km/s, which is over the single crystal's directions and weights the slowest waves most.", "Cahill's model gives 0.40 W/(m K) at 300 K for the conductivity that its lattice would have as a glass, which is roughly the least that it could have.", "In r²SCAN+rVV10 it is a metal, whose electrons carry and scatter heat, so Slack's estimate is left out."]}, "run_times": {"this_calculation": ["r²SCAN+rVV10 relaxation in a fixed cell for the elastic constants, 2 runs (1 atom, 21×21×21 k-mesh, 1 step): 7 to 10 s each on 16 vCPUs (Intel Xeon)."]}}